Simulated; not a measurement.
{"formula": "NaIO4", "space_group": "I4_1/a", "property": "formation and cohesive energy", "units": {"formation energy": "eV per atom", "cohesive energy": "eV per atom"}, "notes": ["The measured volume is a single paper's, mostly at room temperature, and other papers' can differ from it by 1 or 2%.", "These energies are for 0 K, without zero-point motion, and without spin–orbit coupling unless their method names it.", "The starting structure is a measured one from the Crystallography Open Database, with 12 atoms in the primitive cell.", "A method without structure_from relaxed the crystal itself. Its time sums all of its runs on this crystal, with any search of magnetic orders. A method with structure_from starts from that ground state, whose runs its time leaves out, and so does one with relaxed_again_from, which then relaxes the crystal by its own method. Runs on elements and free atoms, which many crystals share, are mostly left out too. Machines differ, so like runs' times can differ severalfold. K-points are counted before symmetry."], "calculated": {"the local density approximation": [{"method": "LDA", "program": "dft", "notes": ["Its PAW files were made for PBE, and in tests two programs' LDA formation energies typically differed by 0.01 eV per atom, and by 0.02 in oxides."], "values": {"formation energy": -0.866}, "volume_above_measured_percent": -9.6, "vCPU_hours": 0.04, "longest_run": "LDA relaxation (12 atoms, 75 k-points, 6 steps): 16 s on 4 vCPUs (Intel Xeon)"}], "GGAs": [{"method": "BLYP", "program": "dft", "values": {"formation energy": -0.541}, "volume_above_measured_percent": 11.6, "vCPU_hours": 0.063, "longest_run": "BLYP relaxation (12 atoms, 75 k-points, 11 steps): 32 s on 4 vCPUs (Intel Xeon)"}, {"method": "PBE", "program": "dft", "values": {"formation energy": -0.598}, "volume_above_measured_percent": 6.7, "vCPU_hours": 0.032, "longest_run": "PBE relaxation (12 atoms, 75 k-points, 9 steps): 14 s on 4 vCPUs (AMD EPYC)"}, {"method": "PBEsol", "program": "dft", "values": {"formation energy": -0.672}, "volume_above_measured_percent": -1.2, "vCPU_hours": 0.047, "longest_run": "PBEsol relaxation (12 atoms, 75 k-points, 6 steps): 16 s on 4 vCPUs (Intel Xeon)"}, {"method": "revPBE", "program": "dft", "values": {"formation energy": -0.481}, "volume_above_measured_percent": 17.3, "vCPU_hours": 0.093, "longest_run": "revPBE relaxation (12 atoms, 4×4×4 k-mesh, 8 steps): 26 s on 4 vCPUs (Intel Xeon)"}, {"method": "RPBE", "program": "dft", "values": {"formation energy": -0.482}, "volume_above_measured_percent": 19.3, "vCPU_hours": 0.08, "longest_run": "RPBE relaxation (12 atoms, 75 k-points, 14 steps): 25 s on 4 vCPUs (AMD EPYC)"}], "GGAs with dispersion forces": [{"method": "PBE+D3", "program": "dft", "values": {"formation energy": -0.675}, "volume_above_measured_percent": 0.2, "vCPU_hours": 0.038, "longest_run": "PBE+D3 relaxation (12 atoms, 75 k-points, 5 steps): 13 s on 4 vCPUs (Intel Xeon)"}, {"method": "revPBE+D3", "program": "dft", "values": {"formation energy": -0.629}, "volume_above_measured_percent": 2.0, "vCPU_hours": 0.036, "longest_run": "revPBE+D3 relaxation (12 atoms, 75 k-points, 5 steps): 8 s on 4 vCPUs (AMD EPYC)"}], "meta-GGAs": [{"method": "r²SCAN", "program": "dft", "values": {"formation energy": -0.69, "cohesive energy": 2.97}, "volume_above_measured_percent": -1.7, "vCPU_hours": 0.071, "longest_run": "r²SCAN relaxation (12 atoms, 75 k-points, 6 steps): 24 s on 4 vCPUs (Intel Xeon)"}, {"method": "r²SCAN+D3", "program": "dft", "values": {"formation energy": -0.731}, "volume_above_measured_percent": -4.2, "vCPU_hours": 0.06, "longest_run": "r²SCAN+D3 single point (12 atoms, 75 k-points, spin-polarised): 17 s on 4 vCPUs (Intel Xeon)"}, {"method": "r²SCAN+D4", "program": "dft", "values": {"formation energy": -0.729}, "volume_above_measured_percent": -3.7, "vCPU_hours": 0.074, "longest_run": "r²SCAN+D4 relaxation (12 atoms, 75 k-points, 6 steps): 25 s on 4 vCPUs (Intel Xeon)"}, {"method": "r²SCAN+rVV10", "program": "dft", "values": {"formation energy": -0.746, "cohesive energy": 3.08}, "volume_above_measured_percent": -4.8, "vCPU_hours": 0.19, "longest_run": "r²SCAN+rVV10 single point (12 atoms, 75 k-points, spin-polarised): 28 s on 4 vCPUs (Intel Xeon)"}, {"method": "r²SCAN+rVV10, corrected for spin–orbit coupling", "program": "dft", "structure_from": "r²SCAN+rVV10", "spin_orbit_shift_from": {"formation energy": "r²SCAN+rVV10+SOC"}, "values": {"formation energy": -0.733}, "vCPU_hours": 0.058, "longest_run": "r²SCAN+rVV10+SOC single point with band energies (12 atoms, 36 k-points, bands at 10 k-points): 13 s on 16 vCPUs (AMD EPYC)"}, {"method": "r²SCAN, corrected for spin–orbit coupling", "program": "dft", "structure_from": "r²SCAN", "spin_orbit_shift_from": {"formation energy": "r²SCAN+SOC"}, "values": {"formation energy": -0.677}, "vCPU_hours": 0.028, "longest_run": "r²SCAN+SOC single point with band energies (12 atoms, 32 k-points, bands at 10 k-points): 25 s on 4 vCPUs (AMD EPYC)"}], "hybrid functionals": [{"method": "B3LYP", "program": "dft", "values": {"formation energy": -0.54}, "volume_above_measured_percent": 5.4, "vCPU_hours": 1.0, "longest_run": "B3LYP relaxation (12 atoms, 32 k-points, 7 steps): 3.1 min on 16 vCPUs (AMD EPYC)"}, {"method": "HSE06", "program": "dft", "values": {"formation energy": -0.548}, "volume_above_measured_percent": 1.9, "vCPU_hours": 0.6, "longest_run": "HSE06 relaxation (12 atoms, 32 k-points, 5 steps): 69 s on 16 vCPUs (AMD EPYC)"}, {"method": "HSE06+D3", "program": "dft", "values": {"formation energy": -0.627}, "volume_above_measured_percent": -4.8, "vCPU_hours": 0.77, "longest_run": "HSE06+D3 relaxation (12 atoms, 32 k-points, 5 steps): 79 s on 16 vCPUs (Intel Xeon)"}, {"method": "HSEsol", "program": "dft", "values": {"formation energy": -0.612}, "volume_above_measured_percent": -3.8, "vCPU_hours": 0.58, "longest_run": "HSEsol relaxation (12 atoms, 32 k-points, 5 steps): 65 s on 16 vCPUs (Intel Xeon)"}, {"method": "PBE0", "program": "dft", "values": {"formation energy": -0.554}, "volume_above_measured_percent": 1.5, "vCPU_hours": 0.46, "longest_run": "PBE0 relaxation (12 atoms, 32 k-points, 5 steps): 49 s on 16 vCPUs (AMD EPYC)"}, {"method": "r²SCAN0", "program": "dft", "values": {"formation energy": -0.611}, "volume_above_measured_percent": -3.7, "vCPU_hours": 0.52, "longest_run": "r²SCAN0 relaxation (12 atoms, 32 k-points, 5 steps): 74 s on 16 vCPUs (AMD EPYC)"}, {"method": "r²SCANh", "program": "dft", "values": {"formation energy": -0.657}, "volume_above_measured_percent": -2.5, "vCPU_hours": 0.82, "longest_run": "r²SCANh relaxation (12 atoms, 32 k-points, 5 steps): 2.2 min on 16 vCPUs (Intel Xeon)"}, {"method": "HSE06, corrected for spin–orbit coupling", "program": "dft", "structure_from": "HSE06", "spin_orbit_shift_from": {"formation energy": "r²SCAN+SOC"}, "values": {"formation energy": -0.535}, "vCPU_hours": 0.41, "longest_run": "HSE06+SOC single point with band energies (12 atoms, 3×3×3 k-mesh, bands at 2 k-points): 84 s on 16 vCPUs (AMD EPYC)"}]}}